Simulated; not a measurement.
{"material": "amorphous SiO₂/largely crystalline HfO₂ with an oxide layer of 75% Lu and 25% Ba", "family": "dipole layers between amorphous silica and largely crystalline hafnia", "design": {"dopant": "Lu", "codopant": "Ba", "share": 25}, "added_cations_1e14_per_cm2": {"Ba": 1.81, "Lu": 5.44}, "method": "Learned potentials made this structure. NEP89 quenched the two films, and PET-MAD relaxed them, and then, with every mass set to 25 u, melted the middle of the stack at 5000 K, held it at 3200 K for 4.5 ps, cooled it to 1400 K in 9 ps and then to 100 K, and relaxed it. r²SCAN at 500 eV (PAW, Γ point, dipole correction) then relaxed it for up to 12 steps, towards 0.12 eV/Å. Atoms tagged 0 stayed where the potentials put them, and those tagged 2 moved as one body. The undoped stacks' and crystalline oxides' values were calculated beforehand in the DFT code, with the same PAW files. A threshold shift is the vacuum step of a blank, which is the same stack with a layer of HfO₂, less this stack's.", "check_against_measurements": "This method missed its check: for six elements, differences between mean shifts were 0.32 V off, where 0.25 was allowed and predicting no change gives 0.44. That supports a large change's direction, and not its size. The other quantities are unchecked. No measured shift was compared for Ba. No measured shift was compared for Lu.", "limits": "There is no silicon channel, gate metal or fixed charge, and the layer was put at the interface by hand. The potentials have no explicit long-range electrostatics. PET-MAD's energies favour large dipoles more than r²SCAN's do, so it probably exaggerates differences between layers. The slab's free faces can set its gap. The melt's height is fixed by an assumed volume for each oxide, which the added thickness mostly repeats.", "note": "This is one small glass. Its step scatters from glass to glass by 0.6 to 1.2 V, depending on the layer, so only the mean of many is a prediction. A state's shares are as the DFT code divides it among the atoms, and another division would give other shares.", "zero_of_the_shifts": "The blank only adds HfO₂ to HfO₂, which should shift nothing, yet its vacuum step lies 0.26 ± 0.05 V from that of the stack with no layer, for an unknown cause. So the zero of these shifts is unsure by about that much, and those from the blank were mostly more negative than the measured ones.", "threshold_shift_of_all_cells_V": {"mean": -0.548, "standard_error": 0.073, "cells": 128, "mean_from_the_stack_with_no_layer": -0.284}, "r2SCAN": {"vacuum_step_hafnia_less_silica_eV": -0.551, "slab_gap_eV": 4.198, "highest_filled_state_shares": {"Si": 0.05, "O": 0.93, "Hf": 0.0, "Lu": 0.0, "Ba": 0.02}, "lowest_empty_state_shares": {"Si": 0.0, "O": 0.4, "Hf": 0.6, "Lu": 0.0, "Ba": 0.0}, "threshold_shift_V": -0.41, "largest_force_left_eV_per_angstrom": 0.081, "dopants": {"Ba": {"effective_coordination_number": 4.43, "oxygen_bond_angstrom": 2.632, "share_of_its_oxygens_on_Si": 0.89, "share_of_its_oxygens_on_Hf": 0.33}, "Lu": {"effective_coordination_number": 5.55, "oxygen_bond_angstrom": 2.231, "share_of_its_oxygens_on_Si": 0.46, "share_of_its_oxygens_on_Hf": 0.65}}, "Si_O_Si_bridges": 39, "oxygens_on_one_Si": 18, "O_O_bonds": 0}, "structure_from_the_learned_potentials": {"cell_angstrom": [10.5, 10.5, 29.0], "elements": "Si O Si O O Si Si O Si O O O O Si O Si O O O O Si O Si O O Si Si Si O O O O Si O O Si O O O Si O O O Si O Si O O O O O O O Si Si O O O O O O O Si Si Si O Si O O Si O O Hf Hf Hf Hf Hf O O O Hf Hf O Hf Hf O O O O O O Hf O O O O O O Hf Hf O Hf O O O O O O Hf O O O Hf O Hf O Hf Hf O O O O O Hf O Hf O O O O O Hf Hf O Hf Hf O O O O O O O O O Lu O O Ba O O Lu O O O Ba O O Lu Lu O Lu Lu", "tags": "1111001010010000000001011110000101010010101000101011001100011111111100112221222221112211211212121111121211121212221211212212121212211221211121221111111111111111111", "positions_angstrom": [[7.893, 5.12, 8.942], [2.893, 1.709, 12.227], [7.205, 2.208, 15.943], [4.297, 2.543, 14.57], [0.617, 8.298, 5.78], [5.634, 7.336, 8.461], [7.047, 7.214, 13.594], [6.863, 6.361, 8.91], [9.35, 8.022, 15.41], [8.092, 10.269, 7.856], [0.619, 5.64, 5.916], [5.046, 7.94, 9.84], [3.835, 1.949, 5.29], [0.667, 4.243, 6.746], [4.625, 6.351, 7.635], [8.202, 0.136, 6.262], [4.425, 3.103, 7.531], [7.179, 9.641, 5.45], [0.771, 4.534, 8.344], [8.822, 2.155, 8.491], [4.677, 1.736, 8.37], [7.826, 3.121, 12.652], [8.435, 2.931, 7.124], [2.601, 8.738, 9.33], [7.139, 5.792, 12.778], [2.217, 6.084, 11.737], [3.083, 0.876, 10.895], [1.352, 7.004, 6.376], [7.817, 1.752, 6.139], [5.42, 7.312, 5.288], [9.778, 3.491, 6.424], [8.433, 1.582, 15.084], [3.579, 0.453, 5.933], [7.756, 4.52, 10.424], [2.006, 3.444, 6.313], [3.666, 8.518, 10.473], [9.753, 10.49, 5.782], [1.272, 7.04, 8.009], [3.894, 9.918, 11.282], [5.799, 8.831, 5.855], [1.653, 0.448, 10.22], [2.869, 7.014, 5.828], [6.976, 3.807, 15.775], [7.788, 0.97, 8.905], [6.238, 1.427, 8.694], [0.658, 9.84, 6.278], [9.343, 5.981, 8.946], [2.009, 0.063, 5.723], [10.308, 5.065, 15.005], [0.725, 9.852, 7.887], [8.078, 0.45, 10.379], [2.914, 8.947, 17.392], [3.978, 0.544, 7.511], [3.627, 3.347, 6.136], [0.148, 4.888, 13.432], [0.084, 8.802, 10.272], [5.976, 8.555, 7.448], [4.214, 4.76, 5.537], [7.401, 4.099, 7.647], [1.276, 6.099, 13.094], [1.236, 6.06, 10.444], [3.942, 1.726, 9.814], [7.986, 4.562, 12.081], [0.509, 5.981, 9.004], [4.402, 1.11, 15.323], [3.197, 4.827, 11.883], [1.162, 9.571, 9.428], [8.558, 7.767, 13.984], [4.566, 9.791, 5.372], [4.319, 6.324, 6.032], [9.536, 5.105, 12.295], [3.174, 7.485, 11.704], [6.788, 4.399, 22.18], [9.375, 2.646, 23.278], [4.125, 9.648, 23.271], [4.401, 7.651, 17.002], [9.377, 9.646, 23.276], [8.228, 0.899, 23.704], [5.379, 6.147, 21.695], [2.657, 6.148, 21.891], [1.541, 4.399, 22.182], [5.882, 6.008, 19.435], [4.12, 4.781, 19.76], [0.586, 2.728, 19.33], [9.374, 6.145, 23.278], [5.419, 4.402, 23.655], [9.541, 8.04, 19.257], [0.467, 5.8, 17.808], [0.168, 7.901, 23.644], [5.971, 8.855, 17.63], [0.386, 10.266, 17.866], [1.541, 7.899, 22.174], [7.991, 9.903, 18.871], [8.227, 4.399, 23.706], [4.237, 7.345, 19.144], [0.168, 4.394, 23.652], [1.301, 4.592, 20.062], [9.383, 1.461, 19.737], [7.94, 8.04, 17.937], [4.44, 2.739, 19.584], [3.08, 4.722, 14.883], [6.79, 7.894, 22.176], [0.897, 3.456, 13.241], [2.654, 2.651, 21.894], [6.652, 1.158, 20.111], [4.115, 10.26, 14.421], [5.74, 6.043, 17.415], [0.13, 2.641, 21.696], [7.828, 2.635, 19.36], [7.909, 6.145, 21.884], [0.497, 0.456, 15.002], [5.375, 2.657, 21.695], [6.791, 0.899, 22.176], [2.654, 9.65, 21.883], [9.979, 10.02, 19.631], [5.417, 0.9, 23.643], [2.92, 3.442, 13.325], [5.971, 9.81, 19.48], [8.228, 7.892, 23.704], [9.377, 4.041, 19.232], [7.904, 2.65, 21.89], [2.978, 7.902, 23.701], [4.378, 0.543, 19.358], [4.125, 2.65, 23.281], [1.415, 7.45, 20.016], [1.539, 0.898, 22.177], [0.464, 8.018, 15.298], [2.978, 0.897, 23.702], [8.085, 6.081, 18.687], [0.127, 9.65, 21.691], [5.419, 7.899, 23.647], [2.634, 6.068, 19.202], [9.815, 0.864, 16.448], [2.977, 4.402, 23.712], [4.126, 6.149, 23.28], [10.078, 6.106, 19.596], [5.377, 9.644, 21.688], [6.677, 7.876, 20.023], [0.094, 2.556, 17.35], [6.679, 4.195, 20.087], [0.134, 6.144, 21.697], [5.292, 3.086, 17.91], [0.168, 0.894, 23.65], [7.901, 9.646, 21.894], [6.432, 8.302, 12.544], [2.567, 0.342, 18.379], [2.603, 2.558, 18.85], [8.728, 6.849, 16.375], [9.488, 1.363, 12.606], [3.14, 5.952, 17.24], [3.256, 7.724, 15.124], [9.153, 4.76, 16.905], [5.937, 1.178, 15.884], [3.193, 0.946, 16.398], [8.814, 9.297, 16.302], [8.198, 8.439, 10.525], [5.892, 7.224, 14.754], [7.922, 2.11, 17.445], [4.534, 8.428, 13.515], [4.89, 4.351, 16.252], [1.244, 0.781, 20.088], [1.693, 6.171, 15.679], [2.096, 9.608, 15.518]]}, "structure_after_r2SCAN": {"cell_angstrom": [10.5, 10.5, 29.0], "elements": "Si O Si O O Si Si O Si O O O O Si O Si O O O O Si O Si O O Si Si Si O O O O Si O O Si O O O Si O O O Si O Si O O O O O O O Si Si O O O O O O O Si Si Si O Si O O Si O O Hf Hf Hf Hf Hf O O O Hf Hf O Hf Hf O O O O O O Hf O O O O O O Hf Hf O Hf O O O O O O Hf O O O Hf O Hf O Hf Hf O O O O O Hf O Hf O O O O O Hf Hf O Hf Hf O O O O O O O O O Lu O O Ba O O Lu O O O Ba O O Lu Lu O Lu Lu", "tags": "1111001010010000000001011110000101010010101000101011001100011111111100112221222221112211211212121111121211121212221211212212121212211221211121221111111111111111111", "positions_angstrom": [[7.879, 5.118, 8.934], [2.771, 1.695, 12.178], [7.22, 2.204, 15.616], [4.367, 2.59, 14.272], [0.617, 8.298, 5.78], [5.634, 7.336, 8.461], [6.972, 7.283, 13.442], [6.863, 6.361, 8.91], [9.3, 8.102, 15.098], [8.092, 10.269, 7.856], [0.619, 5.64, 5.916], [5.052, 7.962, 9.813], [3.835, 1.949, 5.29], [0.667, 4.243, 6.746], [4.625, 6.351, 7.635], [8.202, 0.136, 6.262], [4.425, 3.103, 7.531], [7.179, 9.641, 5.45], [0.771, 4.534, 8.344], [8.822, 2.155, 8.491], [4.677, 1.736, 8.37], [7.986, 3.205, 12.642], [8.435, 2.931, 7.124], [2.647, 8.786, 9.209], [7.066, 5.793, 12.766], [2.24, 6.115, 11.66], [3.048, 0.891, 10.853], [1.352, 7.004, 6.376], [7.817, 1.752, 6.139], [5.42, 7.312, 5.288], [9.778, 3.491, 6.424], [8.426, 1.536, 14.767], [3.579, 0.453, 5.933], [7.677, 4.502, 10.392], [2.006, 3.444, 6.313], [3.667, 8.553, 10.383], [9.753, 10.49, 5.782], [1.272, 7.04, 8.009], [3.869, 9.94, 11.219], [5.799, 8.831, 5.855], [1.637, 0.454, 10.157], [2.869, 7.014, 5.828], [6.93, 3.8, 15.484], [7.788, 0.97, 8.905], [6.238, 1.427, 8.694], [0.658, 9.84, 6.278], [9.332, 5.973, 8.936], [2.009, 0.063, 5.723], [10.223, 5.075, 14.761], [0.725, 9.852, 7.887], [8.096, 0.431, 10.362], [3.059, 9.041, 17.074], [3.978, 0.544, 7.511], [3.627, 3.347, 6.136], [0.088, 4.962, 13.2], [0.166, 8.746, 10.268], [5.976, 8.555, 7.448], [4.214, 4.76, 5.537], [7.401, 4.099, 7.647], [1.271, 6.146, 12.981], [1.253, 6.036, 10.394], [3.932, 1.752, 9.805], [7.976, 4.628, 12.027], [0.494, 5.98, 8.988], [4.403, 1.161, 15.046], [3.259, 4.888, 11.816], [1.188, 9.558, 9.399], [8.493, 7.933, 13.666], [4.566, 9.791, 5.372], [4.319, 6.324, 6.032], [9.475, 5.33, 12.099], [3.144, 7.524, 11.583], [6.809, 4.437, 21.844], [9.397, 2.684, 22.943], [4.146, 9.686, 22.935], [4.448, 7.652, 16.648], [9.399, 9.684, 22.94], [8.25, 0.937, 23.368], [5.4, 6.185, 21.36], [2.679, 6.186, 21.555], [1.563, 4.437, 21.847], [5.946, 6.039, 19.111], [4.185, 4.792, 19.452], [0.61, 2.781, 18.995], [9.396, 6.183, 22.942], [5.44, 4.44, 23.319], [9.561, 8.073, 18.95], [0.345, 5.872, 17.423], [0.19, 7.939, 23.309], [6.011, 8.848, 17.329], [0.446, 10.233, 17.509], [1.563, 7.937, 21.839], [8.019, 9.966, 18.559], [8.249, 4.437, 23.371], [4.326, 7.396, 18.866], [0.19, 4.432, 23.316], [1.315, 4.66, 19.711], [9.405, 1.499, 19.371], [7.968, 8.12, 17.636], [4.475, 2.738, 19.339], [2.924, 4.609, 14.811], [6.812, 7.932, 21.84], [0.834, 3.552, 12.916], [2.676, 2.689, 21.559], [6.661, 1.195, 19.782], [4.066, 10.317, 14.178], [5.695, 5.975, 17.102], [0.152, 2.679, 21.361], [7.821, 2.66, 19.007], [7.93, 6.183, 21.549], [0.498, 0.509, 14.696], [5.397, 2.695, 21.359], [6.813, 0.937, 21.841], [2.676, 9.687, 21.547], [10.016, 10.056, 19.296], [5.439, 0.938, 23.308], [2.866, 3.475, 13.182], [5.982, 9.833, 19.16], [8.25, 7.93, 23.368], [9.382, 4.071, 18.871], [7.925, 2.688, 21.554], [3.0, 7.94, 23.366], [4.382, 0.55, 19.092], [4.147, 2.688, 22.945], [1.448, 7.519, 19.697], [1.56, 0.936, 21.841], [0.409, 8.056, 15.002], [2.999, 0.935, 23.366], [8.069, 6.125, 18.335], [0.148, 9.688, 21.355], [5.44, 7.937, 23.312], [2.741, 6.155, 18.989], [9.828, 0.902, 16.166], [2.999, 4.44, 23.376], [4.148, 6.187, 22.945], [10.096, 6.13, 19.244], [5.399, 9.682, 21.352], [6.738, 7.919, 19.706], [0.191, 2.525, 17.054], [6.746, 4.246, 19.778], [0.155, 6.182, 21.362], [5.452, 3.025, 17.718], [0.19, 0.932, 23.315], [7.922, 9.684, 21.558], [6.319, 8.254, 12.315], [2.599, 0.41, 18.058], [2.659, 2.61, 18.558], [8.617, 6.918, 15.999], [9.635, 1.397, 12.416], [3.099, 6.056, 17.015], [3.181, 7.726, 14.834], [8.996, 4.846, 16.585], [5.938, 1.181, 15.613], [3.178, 1.089, 16.099], [8.818, 9.367, 16.018], [8.264, 8.417, 10.54], [5.857, 7.406, 14.639], [8.009, 2.154, 17.086], [4.455, 8.5, 13.298], [4.839, 4.252, 16.086], [1.26, 0.819, 19.75], [1.598, 6.186, 15.499], [2.045, 9.63, 15.282]]}, "run_times": ["melt and quench of 2 cells with the learned potential PET-MAD, 64 runs (163 atoms): 1,997 to 6,034 s each on 4 vCPUs (AMD EPYC, Intel Xeon).", "r²SCAN relaxation, 128 runs (163 atoms): 150 to 2,032 s each on 16 vCPUs (AMD EPYC, Intel Xeon).", "HSE06 single point, 4 runs (163 atoms): 460 to 1,134 s each on 16 vCPUs (AMD EPYC, Intel Xeon)."]}